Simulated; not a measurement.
{"material": "amorphous SiO₂/largely crystalline HfO₂ with an oxide layer of 50% La and 50% Lu", "family": "dipole layers between amorphous silica and largely crystalline hafnia", "design": {"dopant": "La", "codopant": "Lu", "share": 50}, "added_cations_1e14_per_cm2": {"La": 3.63, "Lu": 3.63}, "method": "Learned potentials made this structure. NEP89 quenched the two films, and PET-MAD relaxed them, and then, with every mass set to 25 u, melted the middle of the stack at 5000 K, held it at 3200 K for 4.5 ps, cooled it to 1400 K in 9 ps and then to 100 K, and relaxed it. r²SCAN at 500 eV (PAW, Γ point, dipole correction) then relaxed it for up to 12 steps, towards 0.12 eV/Å. Atoms tagged 0 stayed where the potentials put them, and those tagged 2 moved as one body. The undoped stacks' and crystalline oxides' values were calculated beforehand in the DFT code, with the same PAW files. A threshold shift is the vacuum step of a blank, which is the same stack with a layer of HfO₂, less this stack's.", "check_against_measurements": "This method missed its check: for six elements, differences between mean shifts were 0.32 V off, where 0.25 was allowed and predicting no change gives 0.44. That supports a large change's direction, and not its size. The other quantities are unchecked. No measured shift was compared for Lu.", "limits": "There is no silicon channel, gate metal or fixed charge, and the layer was put at the interface by hand. The potentials have no explicit long-range electrostatics. PET-MAD's energies favour large dipoles more than r²SCAN's do, so it probably exaggerates differences between layers. The slab's free faces can set its gap. The melt's height is fixed by an assumed volume for each oxide, which the added thickness mostly repeats.", "note": "This is one small glass. Its step scatters from glass to glass by 0.6 to 1.2 V, depending on the layer, so only the mean of many is a prediction. A state's shares are as the DFT code divides it among the atoms, and another division would give other shares.", "zero_of_the_shifts": "The blank only adds HfO₂ to HfO₂, which should shift nothing, yet its vacuum step lies 0.26 ± 0.05 V from that of the stack with no layer, for an unknown cause. So the zero of these shifts is unsure by about that much, and those from the blank were mostly more negative than the measured ones.", "threshold_shift_of_all_cells_V": {"mean": -0.413, "standard_error": 0.068, "cells": 128, "mean_from_the_stack_with_no_layer": -0.148}, "r2SCAN": {"vacuum_step_hafnia_less_silica_eV": -0.585, "slab_gap_eV": 3.995, "highest_filled_state_shares": {"Si": 0.0, "O": 0.88, "Hf": 0.02, "La": 0.03, "Lu": 0.07}, "lowest_empty_state_shares": {"Si": 0.01, "O": 0.43, "Hf": 0.52, "La": 0.02, "Lu": 0.01}, "threshold_shift_V": -1.02, "largest_force_left_eV_per_angstrom": 0.284, "dopants": {"La": {"effective_coordination_number": 4.98, "oxygen_bond_angstrom": 2.405, "share_of_its_oxygens_on_Si": 0.33, "share_of_its_oxygens_on_Hf": 0.71}, "Lu": {"effective_coordination_number": 5.21, "oxygen_bond_angstrom": 2.175, "share_of_its_oxygens_on_Si": 0.35, "share_of_its_oxygens_on_Hf": 0.65}}, "Si_O_Si_bridges": 43, "oxygens_on_one_Si": 10, "O_O_bonds": 0}, "structure_from_the_learned_potentials": {"cell_angstrom": [10.5, 10.5, 30.0], "elements": "Si Si O O Si O O Si O Si Si Si O O O O Si Si O O O O Si O O O O O Si O Si O O O O O Si O Si O Si O O O O O O O O O Si O Si Si Si Si O Si O O O O O Si Si O O O O O O Si O Hf O Hf O O O O O O O O O Hf O Hf Hf O O O O O O Hf Hf O Hf Hf O O O O O O Hf Hf O Hf Hf Hf O O Hf O Hf O O Hf O Hf O O Hf Hf O Hf O O O O O O Hf O O O O Hf O Hf O O O O O O O La Lu Lu La O O La O O O La O O Lu Lu", "tags": "01100001000110100010110101011010010101101011100000010111000111101101010122212111112121121221121211112112222111212221222222221211222111221122111111111111111111111111", "positions_angstrom": [[4.136, 7.156, 6.641], [7.35, 0.323, 11.52], [7.363, 1.726, 10.659], [8.192, 3.64, 8.959], [0.783, 10.255, 6.293], [3.46, 0.611, 9.325], [5.888, 6.121, 8.859], [4.334, 7.1, 12.274], [10.328, 5.417, 8.237], [1.398, 2.364, 6.786], [1.23, 7.497, 6.212], [8.822, 7.686, 14.204], [8.288, 9.615, 11.02], [1.045, 3.868, 6.362], [3.174, 0.034, 11.889], [9.166, 0.664, 9.158], [3.33, 0.616, 7.717], [4.938, 7.411, 9.256], [8.627, 6.214, 14.887], [4.761, 0.127, 7.178], [7.773, 0.793, 12.997], [10.299, 8.125, 14.773], [5.347, 4.935, 7.837], [4.571, 8.494, 13.077], [4.253, 4.158, 8.746], [7.849, 8.766, 14.952], [7.31, 9.97, 7.394], [1.33, 6.532, 10.187], [9.42, 8.443, 11.344], [4.71, 5.647, 6.521], [8.166, 3.128, 10.491], [0.608, 2.029, 8.167], [0.932, 1.259, 5.657], [1.063, 0.925, 10.563], [3.703, 7.352, 8.199], [2.934, 2.59, 10.776], [5.804, 9.42, 7.462], [5.257, 3.584, 11.208], [6.148, 4.443, 12.271], [8.168, 1.87, 7.012], [10.43, 1.577, 9.58], [9.794, 10.191, 6.889], [7.018, 5.21, 19.508], [5.799, 10.356, 11.6], [5.465, 5.935, 12.504], [0.265, 6.257, 5.768], [1.03, 7.616, 7.841], [5.348, 8.243, 6.394], [2.071, 10.156, 7.311], [5.714, 8.797, 8.966], [7.937, 3.423, 7.385], [9.802, 2.703, 10.638], [8.584, 0.428, 7.636], [2.698, 0.982, 10.662], [3.936, 3.818, 10.322], [1.91, 5.842, 11.523], [6.418, 3.913, 7.209], [10.377, 4.962, 6.675], [2.784, 7.264, 5.784], [4.429, 7.522, 10.734], [0.289, 8.981, 11.975], [7.622, 4.295, 11.49], [10.295, 0.866, 13.79], [0.256, 6.779, 9.006], [4.618, 10.078, 12.664], [8.691, 7.586, 12.575], [2.973, 2.084, 7.088], [9.595, 7.606, 9.876], [0.846, 8.879, 5.441], [3.2, 5.078, 10.906], [8.918, 4.305, 6.43], [8.85, 1.55, 13.93], [3.59, 0.287, 24.494], [10.21, 7.285, 23.031], [6.076, 2.036, 22.731], [8.791, 5.709, 20.39], [6.073, 5.535, 22.738], [10.03, 7.288, 20.952], [6.626, 3.469, 16.903], [2.106, 5.453, 18.72], [4.671, 5.63, 18.539], [0.871, 4.908, 12.25], [0.824, 9.034, 22.739], [9.847, 1.993, 18.788], [0.822, 5.536, 22.744], [8.004, 9.358, 16.841], [2.086, 2.673, 14.12], [2.297, 2.036, 24.123], [8.362, 2.11, 17.287], [8.838, 3.784, 24.5], [8.799, 2.041, 22.535], [6.708, 0.369, 17.285], [6.933, 7.831, 17.573], [3.552, 2.042, 22.539], [4.945, 9.044, 19.029], [10.209, 3.785, 23.028], [3.201, 2.087, 20.218], [10.046, 0.231, 20.878], [2.08, 2.613, 16.064], [5.883, 0.37, 19.21], [6.074, 9.034, 22.736], [2.053, 7.18, 16.306], [9.628, 3.767, 20.82], [3.55, 9.033, 22.542], [3.588, 3.785, 24.497], [8.796, 5.534, 22.543], [2.296, 5.534, 24.128], [3.471, 9.001, 20.492], [4.79, 7.164, 20.883], [9.015, 8.946, 20.363], [2.295, 9.034, 24.126], [8.803, 1.823, 20.47], [8.838, 0.288, 24.49], [8.837, 7.285, 24.501], [7.545, 9.034, 24.124], [7.261, 2.363, 19.229], [10.213, 0.286, 23.022], [6.397, 3.784, 24.549], [3.547, 5.534, 22.541], [7.546, 2.036, 24.12], [3.587, 7.284, 24.496], [4.962, 0.286, 23.025], [6.399, 0.287, 24.549], [1.147, 3.784, 24.555], [3.213, 5.598, 20.358], [7.544, 5.534, 24.126], [4.683, 3.803, 20.638], [5.777, 3.796, 18.772], [1.15, 0.286, 24.549], [1.147, 7.287, 24.559], [6.396, 7.286, 24.552], [1.276, 4.372, 16.585], [4.77, 0.402, 20.927], [9.801, 5.566, 18.756], [4.959, 3.785, 23.024], [8.799, 9.031, 22.541], [2.095, 3.758, 20.632], [7.572, 7.528, 20.366], [0.825, 2.037, 22.736], [4.959, 7.283, 23.025], [2.032, 2.249, 18.406], [6.032, 7.135, 19.16], [4.692, 1.971, 18.757], [2.331, 7.462, 20.325], [7.601, 0.013, 20.173], [2.75, 6.8, 12.594], [9.362, 0.404, 16.778], [7.886, 1.849, 15.221], [9.217, 3.116, 13.528], [1.311, 9.595, 13.98], [0.673, 3.876, 18.939], [3.115, 5.524, 16.92], [0.022, 6.461, 16.695], [2.382, 0.131, 20.017], [9.3, 3.667, 16.616], [5.421, 2.052, 15.276], [9.437, 8.827, 18.377], [6.27, 3.801, 13.744], [1.808, 0.585, 16.114], [0.861, 0.12, 18.107], [3.858, 3.467, 16.29], [4.604, 0.402, 14.01], [0.67, 2.917, 12.681], [8.064, 4.228, 15.021]]}, "structure_after_r2SCAN": {"cell_angstrom": [10.5, 10.5, 30.0], "elements": "Si Si O O Si O O Si O Si Si Si O O O O Si Si O O O O Si O O O O O Si O Si O O O O O Si O Si O Si O O O O O O O O O Si O Si Si Si Si O Si O O O O O Si Si O O O O O O Si O Hf O Hf O O O O O O O O O Hf O Hf Hf O O O O O O Hf Hf O Hf Hf O O O O O O Hf Hf O Hf Hf Hf O O Hf O Hf O O Hf O Hf O O Hf Hf O Hf O O O O O O Hf O O O O Hf O Hf O O O O O O O La Lu Lu La O O La O O O La O O Lu Lu", "tags": "01100001000110100010110101011010010101101011100000010111000111101101010122212111112121121221121211112112222111212221222222221211222111221122111111111111111111111111", "positions_angstrom": [[4.136, 7.156, 6.641], [7.347, 0.27, 11.438], [7.414, 1.729, 10.673], [8.192, 3.64, 8.959], [0.783, 10.255, 6.293], [3.46, 0.611, 9.325], [5.888, 6.121, 8.859], [4.359, 7.127, 12.291], [10.328, 5.417, 8.237], [1.398, 2.364, 6.786], [1.23, 7.497, 6.212], [8.87, 7.51, 14.109], [8.262, 9.542, 10.937], [1.045, 3.868, 6.362], [3.182, 0.04, 11.868], [9.166, 0.664, 9.158], [3.33, 0.616, 7.717], [4.938, 7.411, 9.256], [8.787, 5.998, 14.671], [4.761, 0.127, 7.178], [7.796, 0.617, 12.941], [10.275, 8.065, 14.9], [5.347, 4.935, 7.837], [4.605, 8.549, 13.054], [4.253, 4.158, 8.746], [7.876, 8.607, 14.769], [7.31, 9.97, 7.394], [1.31, 6.532, 10.193], [9.427, 8.401, 11.256], [4.71, 5.647, 6.521], [8.178, 3.156, 10.496], [0.608, 2.029, 8.167], [0.932, 1.259, 5.657], [1.062, 0.929, 10.542], [3.703, 7.352, 8.199], [2.887, 2.616, 10.725], [5.804, 9.42, 7.462], [5.223, 3.592, 11.228], [6.149, 4.422, 12.293], [8.168, 1.87, 7.012], [10.428, 1.576, 9.562], [9.794, 10.191, 6.889], [7.931, 4.873, 19.28], [5.782, 10.358, 11.46], [5.436, 5.92, 12.554], [0.265, 6.257, 5.768], [1.03, 7.616, 7.841], [5.348, 8.243, 6.394], [2.071, 10.156, 7.311], [5.714, 8.797, 8.966], [7.937, 3.423, 7.385], [9.836, 2.754, 10.561], [8.584, 0.428, 7.636], [2.696, 0.997, 10.654], [3.923, 3.845, 10.331], [1.908, 5.896, 11.544], [6.418, 3.913, 7.209], [10.377, 4.962, 6.675], [2.784, 7.264, 5.784], [4.464, 7.508, 10.741], [0.318, 8.932, 11.836], [7.585, 4.347, 11.42], [10.451, 0.808, 13.417], [0.256, 6.779, 9.006], [4.662, 10.127, 12.599], [8.81, 7.479, 12.48], [2.973, 2.084, 7.088], [9.566, 7.591, 9.794], [0.846, 8.879, 5.441], [3.166, 5.091, 10.918], [8.918, 4.305, 6.43], [8.996, 1.417, 13.656], [4.507, -0.07, 24.236], [11.127, 6.928, 22.773], [6.993, 1.679, 22.473], [9.706, 5.387, 20.136], [6.991, 5.178, 22.48], [10.937, 6.959, 20.684], [7.236, 3.168, 16.741], [3.022, 5.074, 18.512], [5.559, 5.266, 18.263], [0.885, 4.999, 12.35], [1.742, 8.676, 22.481], [10.665, 1.733, 18.451], [1.74, 5.179, 22.486], [8.912, 9.038, 16.501], [2.197, 2.517, 13.764], [3.214, 1.679, 23.865], [9.15, 1.874, 17.002], [9.756, 3.427, 24.242], [9.716, 1.684, 22.277], [7.584, -0.01, 17.131], [8.011, 7.442, 17.349], [4.469, 1.685, 22.281], [5.928, 8.694, 18.789], [11.127, 3.428, 22.77], [4.075, 1.665, 19.967], [10.98, -0.075, 20.575], [2.612, 2.234, 15.594], [6.826, 0.043, 19.046], [6.992, 8.677, 22.478], [2.562, 6.485, 15.877], [10.556, 3.422, 20.576], [4.468, 8.676, 22.284], [4.505, 3.428, 24.239], [9.714, 5.177, 22.285], [3.213, 5.177, 23.87], [4.404, 8.602, 20.23], [5.734, 6.798, 20.616], [9.901, 8.614, 20.123], [3.213, 8.677, 23.868], [9.712, 1.497, 20.213], [9.756, -0.069, 24.232], [9.754, 6.928, 24.243], [8.462, 8.676, 23.866], [8.13, 2.015, 19.009], [11.13, -0.072, 22.764], [7.314, 3.427, 24.291], [4.464, 5.177, 22.283], [8.464, 1.679, 23.862], [4.504, 6.927, 24.238], [5.88, -0.071, 22.767], [7.317, -0.07, 24.291], [2.064, 3.426, 24.297], [4.144, 5.239, 20.12], [8.462, 5.177, 23.868], [5.62, 3.43, 20.456], [6.649, 3.487, 18.669], [2.067, -0.071, 24.291], [2.064, 6.93, 24.301], [7.314, 6.929, 24.294], [1.925, 3.848, 16.519], [5.638, 0.045, 20.681], [10.669, 5.194, 18.48], [5.876, 3.428, 22.766], [9.716, 8.674, 22.283], [3.057, 3.384, 20.434], [8.484, 7.192, 20.081], [1.742, 1.68, 22.478], [5.877, 6.926, 22.767], [2.894, 1.826, 18.271], [6.955, 6.785, 18.858], [5.574, 1.592, 18.478], [3.256, 7.07, 20.142], [8.497, -0.29, 20.065], [2.749, 6.903, 12.552], [10.139, 0.202, 16.376], [8.294, 1.593, 15.092], [9.199, 2.982, 13.21], [1.375, 9.516, 13.819], [1.6, 3.518, 18.786], [3.803, 5.045, 16.626], [0.506, 5.805, 16.249], [3.282, -0.312, 19.742], [9.851, 3.476, 16.143], [5.969, 1.332, 15.613], [10.31, 8.686, 18.154], [6.377, 3.742, 13.713], [2.438, 0.223, 15.773], [1.651, -0.172, 17.939], [4.402, 2.99, 15.848], [4.754, 0.508, 13.894], [0.71, 2.929, 12.447], [8.169, 4.027, 14.877]]}, "run_times": ["melt and quench of 2 cells with the learned potential PET-MAD, 64 runs (164 atoms): 2,017 to 5,329 s each on 4 vCPUs (AMD EPYC, Intel Xeon).", "r²SCAN relaxation, 128 runs (164 atoms): 129 to 757 s each on 16 vCPUs (AMD EPYC, Intel Xeon).", "HSE06 single point, 4 runs (164 atoms): 446 to 732 s each on 16 vCPUs (AMD EPYC, Intel Xeon)."]}